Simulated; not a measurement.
{"formula": "LiNb13O33", "space_group": "C2/m", "property": "band gap under pressure", "method": {"name": "r²SCAN, from cells of slightly less and more volume with the shape and atoms relaxed, at 0 K", "program": "dft", "known_error": "In our tests of r²SCAN on nine mostly stiff crystals without moments, the gap's dE/d ln V was on average 1.0 eV from the measured one and its dE/dP 7 meV per GPa, though a soft crystal's error per GPa can be many times that."}, "notes": ["The remaining notes are on the crystal's structure and ground state.", "The gap in r²SCAN is typically 20 to 30% too narrow, by our tests."], "caution": "Some of these results are doubtful; see the notes after them.", "values": {"gap_slope_with_pressure_meV_per_GPa": null, "gap_slope_with_log_volume_eV": null, "least_direct_gap_slope_with_log_volume_eV": null, "hydrostatic_bulk_modulus_GPa": 163}, "structure": {"cell": {"a": 22.475, "b": 3.811, "c": 15.458, "beta": 91.85}, "sites": [["Li", "2a", 0, 0, 0], ["Nb", "2d", 0, 0.5, 0.5], ["Nb", "4i", 0.2081, 0, 0.1255], ["Nb", "4i", 0.2754, 0, 0.363], ["Nb", "4i", 0.3448, 0, 0.5957], ["Nb", "4i", 0.3644, 0, 0.0314], ["Nb", "4i", 0.4137, 0, 0.8248], ["Nb", "4i", 0.4295, 0, 0.2714], ["O", "2c", 0, 0, 0.5], ["O", "4i", 0.0709, 0, 0.7467], ["O", "4i", 0.1093, 0, 0.1622], ["O", "4i", 0.152, 0, 0.9969], ["O", "4i", 0.1795, 0, 0.3998], ["O", "4i", 0.2326, 0, 0.2355], ["O", "4i", 0.2493, 0, 0.6375], ["O", "4i", 0.2779, 0, 0.0692], ["O", "4i", 0.3048, 0, 0.4738], ["O", "4i", 0.3188, 0, 0.8892], ["O", "4i", 0.3465, 0, 0.3055], ["O", "4i", 0.3717, 0, 0.7136], ["O", "4i", 0.4006, 0, 0.1341], ["O", "4i", 0.4179, 0, 0.5486], ["O", "4i", 0.4335, 0, 0.9564], ["O", "4i", 0.4652, 0, 0.3801], ["O", "4i", 0.4885, 0, 0.7907]], "relaxed_in": "r²SCAN", "starting_structure": "a calculated one from the Materials Project"}, "ground_state": {"method": "r²SCAN", "program": "dft", "energy_above_hull_meV_per_atom": 22, "band_gap_eV": 2.25, "magnetic_order": "none"}, "notes_on_the_results": {"notes": ["With 2% less and more volume (steps of 0.02 in ln V), and the shape and atoms relaxed, the pressure changes by +3.42 and −3.11 GPa, which is a bulk modulus of 163 GPa. Each 1% of volume changes a by 0.38%, b by 0.27% and c by 0.34%, and the angles too.", "The r²SCAN gap changes by −16 meV when squeezed and by +33 meV when stretched. Those make no single slope. The squeezed side alone gives a dE/d ln V of 0.80 eV and the stretched side 1.65, and neither counts as a result.", "The least direct gap changes by +41 meV when squeezed and by −21 meV when stretched. Those make no single slope. The squeezed side alone gives a dE/d ln V of −2.06 eV and the stretched side −1.04, and neither counts as a result.", "Its elastic constants didn't settle whether the structure is mechanically stable, and these results are for it with its symmetry kept."]}, "run_times": {"this_property": ["r²SCAN relaxation in a fixed cell, 9 runs (47 atoms, 80 k-points): from 18 s (1 step) to 6.5 min (8 steps) on 16 vCPUs, summing to 27 min.", "r²SCAN single point with band energies, 3 runs (47 atoms, 20 k-points, bands at 30 k-points): 12 to 47 s each on 16 vCPUs, summing to 95 s.", "Together these used 7.8 vCPU-hours."]}}